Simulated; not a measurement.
{"formula": "WCr2B4", "space_group": "Immm", "property": "orbital make-up of the electronic states", "method": {"name": "r²SCAN, with Löwdin's projections of the states", "program": "our DFT code", "known_error": "In our tests on 61 crystals, our DFT code and VASP agreed within 0.05 eV on a centre and 1 point on a share nine times in ten, but another choice of orbitals often changes a share by 10 to 60% of itself, and typically moves a centre by 0.1 eV, or by 0.3 for an early metal's d and 0.7 for a metal's p."}, "notes": ["Our DFT code projects the states on free atoms' orbitals, made orthogonal by Löwdin's method, and our own script averages over energy, so counts and shares are approximate.", "A shell's centre is the mean energy of the middle 80% of its filled states, over all its element's atoms, and its marks are the means around their 10% and 90% points. Its count includes its share of the bonds, so a formally empty shell has one too.", "Energies are from the Fermi level, and states are counted down to −17 eV. A shell may have gaps between its marks, so its centre is a mean and needn't be a level. Weight in a distant band can pull a mark far out, and the centre too.", "Densities of states are of both spins, and are converged to about 5%, except beside narrow peaks and in dips. Those at the Fermi level are averaged over about 0.1 eV, so beside a steep edge they take in its tail.", "The rest of the states lies in shells that aren't named, such as most elements' outer s, or in no orbital, as between the atoms. Most metals' empty p shells aren't projected on, so their neighbours' counts and shares take in part of that weight.", "These states are calculated without spin–orbit coupling, which would split W 5d.", "The remaining notes are on the crystal's structure and ground state.", "r²SCAN puts the magnetic metals Cr, Fe and Co too low in energy beside many of their compounds, so one that has been made can seem unstable, most of all where that element is among its competing phases.", "r²SCAN can give a metal moments that are too large, or that the real one lacks, and can choose the wrong order."], "structure": {"cell": {"a": 2.975, "b": 3.15, "c": 13.035}, "sites": [["W", "2a", 0, 0, 0], ["Cr", "4j", 0.5, 0, 0.1856], ["B", "4i", 0, 0, 0.4292], ["B", "4j", 0.5, 0, 0.3555]], "relaxed_in": "r²SCAN", "starting_structure": "a calculated one from the Alexandria database"}, "values": {"filled_shells": {"W 5d": {"electrons_per_atom": 4.8, "centre_eV": -4.91, "lower_mark_eV": -10.3, "upper_mark_eV": -1.1}, "Cr 3d": {"electrons_per_atom": 5.1, "centre_eV": -2.63, "lower_mark_eV": -6.1, "upper_mark_eV": -0.5}, "B 2p": {"electrons_per_atom": 2.5, "centre_eV": -5.98, "lower_mark_eV": -10.8, "upper_mark_eV": -2.8}}, "states_at_the_fermi_level_per_eV_per_atom": 0.29, "mean_states_per_eV_per_atom_in_ranges_from_the_fermi_level": {"−1.5 to 0 eV": 0.43, "−0.3 to 0 eV": 0.34, "0 to 0.3 eV": 0.32, "0 to 1.5 eV": 0.46}, "shares_at_the_fermi_level_percent": {"Cr 3d": 66, "W 5d": 18, "B 2p": 14, "the rest": 3}, "states_at_the_fermi_level_per_eV_per_atom_of_its_element": {"W 5d": 0.36, "Cr 3d": 0.67, "B 2p": 0.07}}, "ground_state": {"method": "r²SCAN", "program": "our DFT code", "energy_above_hull_meV_per_atom": 41, "magnetic_order": "antiferromagnetic"}, "notes_on_the_results": {"notes": ["Within 1.5 eV of the Fermi level the density of states, per eV and atom and averaged over about 0.1 eV, is highest (0.68) at −0.70 eV. It stays above half of that from −1.18 to −0.12 eV. Within 1.5 eV of the Fermi level it is lowest (0.22) at −1.40 eV."]}, "run_times": {"this_property": ["Our DFT code, r²SCAN single point with density of states (14 atoms, 864 k-points, 5,292-point k-mesh for the density of states, spin-polarised): 2.2 min on 16 vCPUs (AMD EPYC)."]}}